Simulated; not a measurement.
{"formula": "ScAl3", "space_group": "Pm-3m", "property": "the elastic constants, and the bulk, shear and Young's moduli", "method": {"name": "small strains, starting from the crystal as relaxed in r²SCAN+D3", "program": "our DFT code", "run_in": "r²SCAN+D3", "as_run": ["Our DFT code strained the relaxed crystal, in r²SCAN+D3."], "in_general": "The cell is strained slightly along each independent direction, its atoms are relaxed, and the elastic constants are read from the stresses, in the ground state's own method and magnetic order. The moduli are Hill's means for a dense polycrystal at 0 K. They say how a perfect crystal gives at first, and nothing of when it yields or breaks. Our DFT code, VASP or ABINIT gives the forces and stresses, and our own scripts fit the constants to them. Outside our DFT code they also relax the atoms, and they correct VASP's stress for its cutoff."}, "notes": ["Our DFT code strained the relaxed crystal, in r²SCAN+D3."], "structure": {"cell": {"a": 4.061}, "sites": [["Sc", "1a", 0, 0, 0], ["Al", "3c", 0, 0.5, 0.5]], "relaxed_in": "r²SCAN+D3", "starting_structure": "a calculated one from the Materials Project"}, "values": {"bulk_modulus_in_GPa": 98, "shear_modulus_in_GPa": 84, "Young's_modulus_in_GPa": 196}, "notes_on_the_results": {"notes": ["Elastic constants in GPa (atoms relaxed under strains of about 2%): C₁₁ = 205, C₁₂ = 43.9, C₄₄ = 86.6.", "A polycrystal, by Hill's mean: bulk modulus 97.7 GPa, shear modulus 84.2 GPa, Young's modulus 196 GPa, Poisson's ratio 0.17."]}, "run_times": {"this_calculation": ["Our DFT code, r²SCAN+D3 relaxation in a fixed cell for the elastic constants, 2 runs (4 atoms, 18×18×18 k-mesh, 1 step): 6 s each on 16 vCPUs (AMD EPYC)."]}}